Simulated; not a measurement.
{"formula": "Nd2WO6", "space_group": "C2/c", "property": "refractive index and optical absorption", "method": {"name": "r²SCAN by independent particles, moved to HSE06's gap, without excitons, local fields, phonons or spin–orbit coupling", "program": "our DFT code", "known_error": "We have no test with 4f electrons held in the core, and in our tests on 54 other crystals with direct gaps over 1.2 eV, it missed the refractive index measured below the gap by 3% on average."}, "notes": ["If p, d or f levels of W form a band edge, spin–orbit coupling mixes them, which can brighten a weak or forbidden transition, though not one that parity forbids, and can shrink the spread between polarisations. The 4f electrons of Nd are held in the core, so every transition from or to them is missing, and the real crystal can absorb light below these onsets.", "The onsets share the error of HSE06's gap. In our tests on 35 oxides of early transition metals to which it gave over 4 eV, HSE06's gap was always wider than the measured one, mostly an edge of absorption, by 1.0 eV on average.", "Coordinates of k are in the reciprocal axes of the conventional cell.", "The remaining notes are on the crystal's structure and ground state.", "Nd is calculated as trivalent, with its 4f electrons held in the core, so their moment and levels are left out. Its PAW file is pslibrary's, regenerated with an added f projector that was set by agreement with VASP.", "The gap in r²SCAN is usually too narrow, but the 4f levels that are left out, above all Pr's and Tb's, can really lie inside a wide gap, and make the real one narrower still.", "The ground state's values with spin–orbit coupling are our DFT code's without it, plus the changes that VASP finds in r²SCAN, since our DFT code can't add it with our PAW files that hold 4f electrons in the core."], "caution": "Some of these results are doubtful; see the notes after them.", "structure": {"cell": {"a": 16.706, "b": 11.428, "c": 5.547, "beta": 107.68}, "sites": [["Nd", "4e", 0, 0.1093, 0.25], ["Nd", "4e", 0, 0.6311, 0.25], ["Nd", "8f", 0.1742, 0.1156, 0.8849], ["W", "8f", 0.1522, 0.3534, 0.4376], ["O", "8f", 0.0778, 0.2404, 0.58], ["O", "8f", 0.0807, 0.4638, 0.4795], ["O", "8f", 0.0927, 0.0152, 0.0781], ["O", "8f", 0.1054, 0.2801, 0.1337], ["O", "8f", 0.2297, 0.2971, 0.727], ["O", "8f", 0.23, 0.4456, 0.3615]], "relaxed_in": "r²SCAN", "starting_structure": "a calculated one from the Materials Project"}, "values": {"refractive_index_at_long_wavelengths": 2.06, "electronic_permittivity": 4.24, "refractive_index_at_589_nm": 2.11, "refractive_index_at_589_nm_by_polarisation": {"along b": 2.07, "perpendicular to the ab plane": 2.1, "along a": 2.15}, "birefringence_at_long_wavelengths": 0.075, "birefringence_at_589_nm": 0.084, "abbe_number": 33, "onset_of_direct_absorption_at_1_per_μm_eV": 4.64, "onset_above_band_gap_eV": 0.5, "onset_of_direct_absorption_at_10_per_μm_eV": 5.13, "direct_absorption_at_589_nm_per_μm": 0, "efficiency_of_an_ideal_solar_cell_0.5_μm_thick_by_direct_absorption_percent": 0.0}, "ground_state": {"method": "r²SCAN", "program": "our DFT code", "energy_above_hull_meV_per_atom": 0, "magnetic_order_without_4f_moments": "none"}, "notes_on_the_results": {"notes": ["Every transition is moved up by 1.03 eV, which makes the least direct gap 4.27 eV, as in HSE06. The band gap in HSE06 is 4.14 eV, and without phonons nothing is absorbed between the two.", "The transition across r²SCAN's least direct gap, at the zone-boundary point k = (1, 0, 0), is forbidden or nearly so: its Kane energy 2|p|²/m is under 0.01 eV. The first transition at that point whose mean Kane energy is 1 eV or more lies 1.74 eV higher.", "Direct absorption that is under 1 per μm, but can still matter in a thick piece, begins at the least direct gap of 4.27 eV.", "Some polarisation reaches 1 per μm at 4.60 eV, and at 4.71 eV all of them do, a spread of 0.11 eV. The first polarisation lies along a and the last along b, 90° apart.", "Up to 11 eV, the mean ε₂, smoothed by 0.1 eV, has peaks of 3.9 at 6.2 eV and 6.5 at 10.1 eV.", "Spin–orbit coupling, which is left out, narrows the least direct gap by an estimated 0.06 eV, and may move the onsets by as much."]}, "run_times": {"this_property": ["Our DFT code, HSE06 single point with band energies (36 atoms, 12 k-points, bands at 5 k-points): 3.2 min on 16 vCPUs (AMD EPYC 9R45).", "Our DFT code, r²SCAN single point with independent-particle optics (36 atoms, 36 k-points, 312 bands, k·p interpolation between the k-points): 41 s on 16 vCPUs (AMD EPYC).", "Our DFT code, r²SCAN single point with independent-particle optics (36 atoms, 36 k-points, 1 k-point for the optics, 117 empty bands): 29 s on 16 vCPUs (Intel Xeon).", "Together these used 70 vCPU-minutes."]}}